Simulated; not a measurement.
{"formula": "RbFeCrF6", "space_group": "C2", "property": "refractive index and optical absorption", "method": {"name": "r²SCAN+U by independent particles, moved to HSE06's gap, without excitons, local fields, phonons or spin–orbit coupling", "program": "dft", "known_error": "We have no test on magnets, and in our tests on 54 other crystals with direct gaps over 1.2 eV, it missed the refractive index measured below the gap by 3% on average."}, "notes": ["In a magnet one shift for all transitions is crude, and those within an ion's own shell, which colour many such crystals, are missing.", "The onsets share the error of HSE06's gap. In our tests on 44 magnetic insulators of 3d metals, HSE06 missed the measured gap, mostly an edge of absorption, by 0.7 eV on average, and was usually too wide.", "Coordinates of k are in the reciprocal axes of the conventional cell.", "The remaining notes are on the crystal's structure and ground state.", "The crystal's structure is within 0.1 Å of space group P312.", "In our tests on five chlorides and bromides, the gap in r²SCAN with a U was up to 1.5 eV too narrow. We have tested no fluoride, whose gap may be several eV too narrow.", "r²SCAN+U can choose the wrong magnetic order, or give one to a crystal that really has none.", "With a U, an order of the d orbitals can distort a crystal far more than it really does."], "caution": "Some of these results are doubtful; see the notes after them.", "structure": {"cell": {"a": 5.349, "b": 9.35, "c": 6.036, "beta": 90.08}, "sites": [["Rb", "2a", 0, 0, 0], ["Fe", "2b", 0, 0.6664, 0.5], ["Cr", "2b", 0, 0.334, 0.5], ["F", "4c", 0.1233, 0.4901, 0.3231], ["F", "4c", 0.1653, 0.1953, 0.3197], ["F", "4c", 0.1989, 0.8205, 0.3271]], "relaxed_in": "r²SCAN+U (U = 2.5 eV on Fe and 1 eV on Cr)", "starting_structure": "a calculated one from the Alexandria database"}, "values": {"refractive_index_at_long_wavelengths": 1.46, "electronic_permittivity": 2.12, "refractive_index_at_589_nm": 1.47, "refractive_index_at_589_nm_by_polarisation": {"nearly perpendicular to the ab plane": 1.46, "at 4° from a": 1.47, "along b": 1.48}, "birefringence_at_long_wavelengths": 0.017, "birefringence_at_589_nm": 0.02, "abbe_number": 57, "onset_of_direct_absorption_at_1_per_μm_eV": 4.34, "onset_above_band_gap_eV": 0.83, "onset_of_direct_absorption_at_10_per_μm_eV": 7.77, "direct_absorption_at_589_nm_per_μm": 0, "efficiency_of_an_ideal_solar_cell_0.5_μm_thick_by_direct_absorption_percent": 0.0}, "ground_state": {"method": "r²SCAN+U", "program": "dft", "energy_above_hull_meV_per_atom": 22, "magnetic_order": "ferromagnetic", "kind_of_order_is_decided_in_this_method": false}, "notes_on_the_results": {"notes": ["Every transition is moved up by 0.80 eV, which makes the least direct gap 4.24 eV, as in HSE06. The band gap in HSE06 is 3.51 eV, and without a phonon or the flip of a spin nothing is absorbed between the two.", "The transition across r²SCAN+U's least direct gap, at a point near k = (0.61, 0, 0.22), is forbidden or nearly so: its Kane energy 2|p|²/m is under 0.01 eV. No transition at that point up to 3.0 eV higher has a mean Kane energy of 1 eV.", "Some polarisation reaches 1 per μm at 4.31 eV, but from 4.49 to 4.81 eV none does, and only at 5.65 eV do they all. The first polarisation lies along b and the last at 12° from c, 90° apart. In between, the strongest absorption falls back to 0.00 per μm, at 4.68 eV.", "Up to 11 eV, the mean ε₂, smoothed by 0.1 eV, has 5 peaks, of which the lowest in energy and the most prominent are 0.24 at 5.7 eV, 1.6 at 8.0 eV, 2.1 at 9.4 eV and 2.0 at 10.4 eV.", "A weaker band lies below the main absorption, and the onset at 1 per μm may be either's.", "The remaining notes are on the crystal's structure and ground state.", "The crystal's relaxation began in space group P312 with 9 atoms in the primitive cell, and didn't keep that symmetry.", "The crystal lies 22 meV per atom above another structure of this formula, one built by analogy with a form of RbCoCrF₆, in space group Imma.", "The magnetic order is undecided, since the lowest states are too close to rank with confidence."]}, "run_times": {"this_property": ["HSE06 single point with band energies (9 atoms, 48 k-points, bands at 6 k-points, spin-polarised): 21 s on 16 vCPUs (AMD EPYC).", "r²SCAN+U single point with independent-particle optics (9 atoms, 320 k-points, 86 bands, k·p interpolation between the k-points, spin-polarised): 2.1 min on 16 vCPUs (Intel Xeon).", "r²SCAN+U single point with independent-particle optics (9 atoms, 320 k-points, 1 k-point for the optics, 26 empty bands, spin-polarised): 25 s on 16 vCPUs (AMD EPYC).", "Together these used 46 vCPU-minutes."]}}